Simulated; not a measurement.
{"formula": "Li2CaHfF8", "space_group": "I-4", "property": "electric field gradients and quadrupole couplings", "method": {"name": "r²SCAN", "program": "dft", "known_error": "In our tests on 74 crystals, 83 quadrupole couplings of various elements lay typically 10% from the measured ones, and within 25% four times in five, though small ones can be far off."}, "notes": ["The gradients are for atoms at rest. Vzz is the tensor's principal value of largest size. A coupling is the size of eQVzz/h, for the isotope's tabulated quadrupole moment Q (Stone, IAEA, INDC(NDS)-0833, 2021). A site's number counts its element's sites in the structure's order.", "Spin–orbit coupling is left out, which can move the gradients at and beside Hf. In our tests it moved some heavy elements' by next to nothing, and Bi's in Bi₂Se₃ by over half.", "The remaining notes are on the crystal's structure and ground state.", "The gap of a halide in r²SCAN is typically 25 to 35% too narrow, by our tests."], "structure": {"cell": {"a": 5.089, "c": 10.495}, "sites": [["Li", "2a", 0, 0, 0], ["Li", "2c", 0, 0.5, 0.25], ["Ca", "2b", 0, 0, 0.5], ["Hf", "2d", 0, 0.5, 0.75], ["F", "8g", 0.1468, 0.2874, 0.9112], ["F", "8g", 0.1843, 0.7856, 0.3203]], "relaxed_in": "r²SCAN", "starting_structure": "a measured one from the Crystallography Open Database"}, "values": {"sites": {"Li1": {"Vzz_1e21_V_per_m2": 0.06, "asymmetry": 0.0, "Vzz_axis": "along c", "isotope": "7Li", "quadrupole_coupling_size_MHz": 0.058, "highest_NQR_line_MHz": 0.029}, "Li2": {"Vzz_1e21_V_per_m2": 0.192, "asymmetry": 0.0, "Vzz_axis": "along c", "isotope": "7Li", "quadrupole_coupling_size_MHz": 0.186, "highest_NQR_line_MHz": 0.093}, "Ca": {"Vzz_1e21_V_per_m2": -0.74, "asymmetry": 0.0, "isotope": "43Ca", "quadrupole_coupling_size_MHz": 0.732, "highest_NQR_line_MHz": 0.157}, "Hf": {"Vzz_1e21_V_per_m2": -5.03, "asymmetry": 0.0, "isotope": "177Hf", "quadrupole_coupling_size_MHz": 410, "highest_NQR_line_MHz": 87.8}, "F1": {"Vzz_1e21_V_per_m2": 5.58, "asymmetry": 0.53}, "F2": {"Vzz_1e21_V_per_m2": 5.66, "asymmetry": 0.6}}}, "ground_state": {"method": "r²SCAN", "program": "dft", "energy_above_hull_meV_per_atom": 0, "magnetic_order": "none"}, "run_times": {"this_property": ["r²SCAN single point with electric field gradients (12 atoms, 288 k-points): 15 s on 4 vCPUs (AMD EPYC)."]}}